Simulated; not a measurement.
{"formula": "Rb2Pt3S4", "space_group": "Fmmm", "property": "point defect", "of": {"defect": "S vacancy"}, "method": {"name": "HSE06 supercell at one k-point, with the atoms held where r²SCAN+rVV10 left them after a search in PBEsol, and corrected for its size", "program": "VASP 6.6.1, with our DFT code for the band gap and the permittivities, and pydefect 0.10.1 for the correction", "known_error": "Seven anion vacancies' levels were 0.5 eV from measured ones on average."}, "notes": ["Charges from +2 to −2 were calculated, in a supercell of 54 atoms whose images lie 10.9 Å apart. There, at one mean-value k-point, away from Γ, VASP relaxed nine defect structures with PBEsol, and then, with r²SCAN+rVV10, the best at each charge that the defect held. A relaxation stops, often at its first step in the second functional, once it is predicted to gain under 4 meV more in the first or 8 meV in the second, and that gain is counted. One that runs out of steps may have up to 50 meV left. The size correction (after Kumagai and Oba) uses a static permittivity of 6.9 to 10.1 by axis.", "The remaining notes are on the crystal's structure and ground state.", "The gap in r²SCAN+rVV10 is typically 20 to 30% too narrow, by our tests."], "caution": "Some of these results are doubtful; see the notes after them.", "values": {"host_band_gap_eV": 2.37, "stable_charges": [1, 0, -1], "transition_levels": [{"charges": "+1/0", "above_valence_band_eV": 0.08, "below_conduction_band_eV": 2.29}, {"charges": "0/-1", "above_valence_band_eV": 2.21, "below_conduction_band_eV": 0.16}]}, "structure": {"cell": {"a": 6.344, "b": 10.894, "c": 12.715}, "sites": [["Rb", "8i", 0, 0, 0.3479], ["Pt", "4a", 0, 0, 0], ["Pt", "8e", 0.25, 0.25, 0], ["S", "16m", 0, 0.1671, 0.1172]], "relaxed_in": "r²SCAN+rVV10", "starting_structure": "a measured one from the Crystallography Open Database"}, "ground_state": {"method": "r²SCAN+rVV10", "program": "our DFT code", "energy_above_hull_meV_per_atom": 16, "magnetic_order": "none"}, "notes_on_the_results": {"notes": ["VASP then ran HSE06 on three of the defect's structures and on the perfect cell, with the atoms held. Those are the states that were stable in r²SCAN or might become so, and the hybrid hasn't tested any other charge. The valence-band top is the perfect cell's highest level, moved by r²SCAN's step from its k-point to the true top, and the gap of 2.4 eV is HSE06's by our DFT code. These values leave out spin–orbit coupling, which narrows the ground state's gap by 0.02 eV.", "As the Fermi level rises through the gap, the defect's charge goes from +1 to 0, then −1. (+1/0) lies 0.08 eV above the valence-band top and 2.29 eV below the conduction-band bottom. (0/−1) lies 2.21 eV above the valence-band top and 0.16 eV below the conduction-band bottom.", "Counting from the valence-band top, the study from r²SCAN+rVV10's energies, in the same gap, has (+1/0) at 0.31 eV; (0/−1) at 2.08 eV.", "At a charge of +1, with one unpaired electron and 60% of the atoms' spin on four Pt and one S, its 3 nearest Pt (at first 2.36 Å away) move about 0.05 Å outwards. At a charge of 0, its 3 nearest Pt (at first 2.36 Å away) move about 0.05 Å outwards. At a charge of −1, with one unpaired electron and 64% of the atoms' spin on two Pt, its 3 nearest Pt (at first 2.36 Å away) move by under 0.05 Å on average.", "The level (+1/0) lies so near the valence-band top that the charge +1 may not be stable.", "Another form of this crystal is 1 meV per atom lower, so this one may be unstable to a distortion that this supercell can't hold."]}, "run_times": {"this_property": ["Our DFT code, r²SCAN single point, 2 runs (9 atoms): 6 s (45 k-points) and 10 s (180 k-points) on 4 vCPUs (AMD EPYC).", "Our DFT code, r²SCAN single point with band energies, 3 runs (9 atoms, 45 k-points): from 6 s (bands at 15 k-points) to 13 s (bands at 60 k-points) on 4 vCPUs (AMD EPYC), summing to 27 s.", "Our DFT code, HSE06 single point with band energies (9 atoms, 45 k-points, bands at 6 k-points): 73 s on 16 vCPUs (Intel Xeon).", "Our DFT code, r²SCAN single point with band energies (9 atoms, 5×5×5 k-mesh, bands at 4 k-points): 12 s on 4 vCPUs (Intel Xeon).", "Our DFT code, r²SCAN DFPT Γ-point phonons, permittivity and Born charges with their ground state (9 atoms, 105 k-points, further k-points of its own for the field's response): 27 s on 16 vCPUs (AMD EPYC).", "pydefect, finite-size charge corrections, 13 runs: 2 to 3 s each on 4 vCPUs, summing to 29 s.", "Its runs, timed or not, include those on the perfect crystal, and the semilocal search for the defect's structures."]}}